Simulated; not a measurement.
{"formula": "Na2AgAs", "space_group": "Cmcm", "property": "orbital make-up of the electronic states", "method": {"name": "r²SCAN, with Löwdin's projections of the states", "program": "our DFT code", "known_error": "In our tests on 61 crystals, our DFT code and VASP agreed within 0.05 eV on a centre and 1 point on a share nine times in ten, but another choice of orbitals often changes a share by 10 to 60% of itself, and typically moves a centre by 0.1 eV, or by 0.3 for an early metal's d and 0.7 for a metal's p."}, "notes": ["Our DFT code projects the states on free atoms' orbitals, made orthogonal by Löwdin's method, and our own script averages over energy, so counts and shares are approximate.", "A shell's centre is the mean energy of the middle 80% of its filled states, over all its element's atoms, and its marks are the means around their 10% and 90% points. Its count includes its share of the bonds, so a formally empty shell has one too.", "Energies are from the valence-band top, and states are counted down to −12 eV, or −17 for As 4s and As 4p. A shell may have gaps between its marks, so its centre is a mean and needn't be a level. Weight in a distant band can pull a mark far out, and the centre too.", "The shares of the highest filled and the lowest empty state are means over any states that are degenerate with them. Those within 0.3 eV can differ, since a flatter band nearby can outweigh that state.", "The remaining notes are on the crystal's structure and ground state.", "A measured crystal that otherwise matches it is reported with a distortion to a lower symmetry, which the calculated one lacks."], "caution": "Some of these results are doubtful; see the notes after them.", "structure": {"cell": {"a": 8.776, "b": 7.395, "c": 5.595}, "sites": [["Na", "8g", 0.1765, 0.355, 0.25], ["Ag", "4a", 0, 0, 0], ["As", "4c", 0, 0.7135, 0.25]], "relaxed_in": "r²SCAN", "starting_structure": "a measured one from the Crystallography Open Database"}, "values": {"filled_shells": {"Ag 4d": {"electrons_per_atom": 9.8, "centre_eV": -4.38, "lower_mark_eV": -5.2, "upper_mark_eV": -3.4}, "As 4s": {"electrons_per_atom": 1.8, "centre_eV": -9.98, "lower_mark_eV": -10.4, "upper_mark_eV": -6.5}, "As 4p": {"electrons_per_atom": 4.5, "centre_eV": -1.46, "lower_mark_eV": -4.0, "upper_mark_eV": -0.5}}, "shares_within_0.3_eV_of_the_valence_band_top_percent": {"As 4p": 72, "Ag 4d": 15, "the rest": 13}, "shares_within_0.3_eV_of_the_conduction_band_bottom_percent": {"As 4p": 6, "As 4s": 3, "Ag 4d": 1, "the rest": 91}, "shares_of_the_highest_filled_state_percent": {"As 4p": 89, "Ag 4d": 7, "the rest": 4}, "shares_of_the_lowest_empty_state_percent": {"the rest": 100}}, "ground_state": {"method": "r²SCAN", "program": "our DFT code", "energy_above_hull_meV_per_atom": 0, "magnetic_order": "none"}, "notes_on_the_results": {"notes": ["The rest of the states lies in shells that aren't named, such as most elements' outer s, or in no orbital, as between the atoms. At the conduction-band bottom it is so large that the named shells are a poor description. Most metals' empty p shells aren't projected on, so their neighbours' counts and shares take in part of that weight.", "The remaining notes are on the crystal's structure and ground state.", "The crystal's relaxation began in space group C222_1 with 8 atoms in the primitive cell, and ended within 0.03 Å of the higher symmetry of space group Cmcm.", "At its size, the gap in r²SCAN is typically 20 to 40% too narrow, by our tests, and can be under half the real one."]}, "run_times": {"this_property": ["Our DFT code, r²SCAN single point with density of states (8 atoms, 5×5×5 k-mesh, 10×10×10 k-mesh for the density of states): 20 s on 16 vCPUs (AMD EPYC)."]}}